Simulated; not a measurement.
{"formula": "SiB3", "space_group": "Imma", "property": "point defect", "of": {"defect": "Sb on Si's site", "site": ["Si", "8i", 0.2315, 0.25, 0.5637]}, "method": {"name": "r²SCAN supercell at one k-point, searched from several starting structures in PBEsol, corrected for its size, and set against HSE06's band edges", "program": "VASP 6.6.1, with our DFT code for the band edges and the permittivity, and pydefect 0.10.1 for the correction", "known_error": "Twenty donors' levels were 0.15 eV from measured ones on average, but the seven deeper than 0.1 eV were 0.4 off and the worst 1.4; formation energies were 0.5 eV off for Schottky and Frenkel pairs, nearly all in halides, and a like calculation of neutral oxygen vacancies was 0.8 eV off."}, "notes": ["Charges from +1 to −1 were calculated, in a supercell of 128 atoms whose images lie 10.4 Å apart. There, at one mean-value k-point, away from Γ, VASP relaxed nine defect structures with PBEsol, and then, with r²SCAN, the best at each charge that the defect held. A relaxation stops, often at its first step in the second functional, once it is predicted to gain under 4 meV more in the first or 8 meV in the second, and that gain is counted. One that runs out of steps may have up to 50 meV left. The size correction (after Kumagai and Oba) uses a static permittivity of 8.9 to 15.3 by axis. Of two sites it is on the one that is lowest at a charge of +1, by 0.53 eV in PBEsol. Its other charges were started only there, and on another site its levels may differ.", "A DX centre isn't ruled out, since the search has missed that deep state of charge −1 in other such donors. Only the nearest neighbours are listed, so longer bonds may be left out.", "The remaining notes are on the crystal's structure and ground state.", "The gap in r²SCAN is typically 20 to 30% too narrow, by our tests."], "values": {"host_band_gap_eV": 2.18, "stable_charges": [1, 0], "further_charges_may_be_stable": true, "transition_levels": [{"charges": "+1/0", "above_valence_band_eV": 2.13, "below_conduction_band_eV": 0.05, "kind": "shallow donor"}], "formation_energy_with_fermi_level_at_valence_band_top_eV": {"+1": -0.68, "0": 1.45}, "formation_energy_with_fermi_level_in_mid_gap_eV": 0.41, "growth_for_these_energies": {"favours_the_defect": "most", "chemical_potentials_from_elements_at_0_K_eV": {"Sb": 0.0, "Si": -0.17}, "in_equilibrium_with": ["elemental B", "elemental Sb"]}}, "structure": {"cell": {"a": 8.363, "b": 12.555, "c": 6.205}, "sites": [["Si", "8h", 0, 0.1545, 0.0025], ["Si", "8i", 0.2315, 0.25, 0.5637], ["B", "8h", 0, 0.0691, 0.7286], ["B", "8h", 0, 0.0744, 0.2764], ["B", "16j", 0.1107, 0.1126, 0.5027], ["B", "16j", 0.1749, 0.0016, 0.3447]], "relaxed_in": "r²SCAN", "starting_structure": "a calculated one from the Materials Project"}, "ground_state": {"method": "r²SCAN", "program": "our DFT code", "energy_above_hull_meV_per_atom": 0, "magnetic_order": "none"}, "notes_on_the_results": {"notes": ["Aligned by the mean electrostatic potential, HSE06's valence-band top lies 0.53 eV below r²SCAN's, and its conduction-band bottom 0.11 eV above r²SCAN's, whose gap is 1.54 eV with the supercell's settings. Unless it is said below, a deep level stays put while those edges move, so its depth changes by that edge's shift.", "The level (+1/0) is shallow: no deeper state of its electron was found by a search that began in PBEsol, and a hydrogen-like model with a calculated band mass of 0.48 free-electron masses binds it by roughly 0.048 eV.", "At a charge of +1, it has 2 B at 2.18 Å and 1 Si at 2.55 Å, where Si had 2 B at 2.03 Å and 1 Si at 2.33 Å.", "With the Fermi level less than 0.68 eV above the valence-band top its energy is below zero, so it would form until it had pushed the Fermi level back."]}, "run_times": {"this_property": ["Our DFT code, r²SCAN single point (32 atoms, 32 k-points): 9 s on 4 vCPUs (AMD EPYC).", "Our DFT code, HSE06 single point with band energies (32 atoms, 36 k-points, bands at 2 k-points): 71 s on 16 vCPUs (AMD EPYC).", "Our DFT code, r²SCAN single point with band energies (32 atoms, 75 k-points, bands at 4 k-points): 5 s on 16 vCPUs (AMD EPYC).", "Our DFT code, r²SCAN DFPT Γ-point phonons, permittivity and Born charges with their ground state (32 atoms, 72 k-points, further k-points of its own for the field's response): 85 s on 16 vCPUs (AMD EPYC).", "pydefect, finite-size charge corrections, 8 runs: 2 to 3 s each on 4 vCPUs, summing to 22 s.", "Its runs, timed or not, include those on the perfect crystal, and any on an element, but not those behind its hull of competing phases."]}}